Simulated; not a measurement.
{"formula": "C4H10Cu2I2N2", "space_group": "C2/c", "property": "effective masses", "method": {"name": "r²SCAN+rVV10 without spin–orbit coupling or phonons, as the bare bands' conductivity masses, averaged over each edge's carriers at 300 K", "program": "The DFT code and BoltzTraP2 26.3.1", "known_error": "We have no test on bands as narrow as its holes', whose masses depend strongly on the functional, and whose real carriers often hop as small polarons, while in our tests the electrons' masses of 12 semiconductors were 8% off HSE06's."}, "notes": ["A carrier's mass is the harmonic mean over directions.", "The distance to the next band is the least at one k-point, among the states within 0.1 eV of the edge.", "Spin–orbit coupling on its heavy atoms can change the masses markedly.", "Coordinates of k are in the reciprocal axes of the conventional cell.", "The remaining notes are on the crystal's structure and ground state.", "r²SCAN binds monovalent Cu in halides too weakly against divalent Cu and the metal, by 0.3 to 0.5 eV for each Cu atom in our tests against measurement. So it makes the real CuCl, CuBr and CuI unstable, and halides with less Cu too stable.", "r²SCAN+rVV10 puts Cu's and Ag's filled d levels too high, so such a compound's gap is typically 0.6 to 1.1 eV too narrow, and can close."], "caution": "Some of these results are doubtful; see the notes after them.", "structure": {"cell": {"a": 8.979, "b": 15.137, "c": 6.935, "beta": 104.13}, "sites": [["N", "8f", 0.1661, 0.1661, 0.4924], ["H", "8f", -0.0224, 0.248, 0.4941], ["H", "8f", 0.1202, 0.3914, 0.5018], ["H", "8f", 0.1331, 0.2559, 0.7051], ["H", "8f", 0.1292, 0.3283, 0.291], ["H", "8f", 0.133, 0.1563, 0.3421], ["Cu", "8f", 0.078, 0.0588, 0.6179], ["C", "8f", 0.1029, 0.2507, 0.5426], ["C", "8f", 0.1646, 0.3303, 0.4535], ["I", "8f", 0.2192, 0.0786, 1.0023]], "relaxed_in": "r²SCAN+rVV10", "starting_structure": "a measured one from the Crystallography Open Database"}, "values": {"electron_mass_mₑ": 0.76, "electron_masses_by_direction_mₑ": {"at 5° from the normal to the bc plane": 0.38, "along b": 1.4, "at 5° from c": 1.6}, "electron_density_of_states_mass_mₑ": 0.91, "effective_density_of_conduction_states_at_300_K_per_cm3": 2.2e+19, "conduction_bottom_at": "Γ", "distance_to_the_next_conduction_band_eV": 0.59, "hole_mass_mₑ": 3.2, "hole_masses_by_direction_mₑ": {"at 7° from [10−1]": 2.5, "along b": 2.9, "at 8° from [101]": 5.1}, "hole_density_of_states_mass_mₑ": 3.0, "effective_density_of_valence_states_at_300_K_per_cm3": 1.3e+20, "valence_top_at": "Γ", "distance_to_the_next_valence_band_eV": 0.09}, "ground_state": {"method": "r²SCAN+rVV10", "program": "dft", "energy_above_hull_meV_per_atom": 152, "magnetic_order": "none"}, "notes_on_the_results": {"notes": ["HSE06 puts the valence top at zone-boundary point k = (0, 1, 0), so the holes' masses may differ from these.", "The remaining notes are on the crystal's structure and ground state.", "Its volume ends 6% smaller than in the measured structure from which it began."]}, "run_times": {"this_property": ["r²SCAN+rVV10 single point with band energies, 6 runs (40 atoms, 24 k-points): from 14 s (bands at 53 k-points) to 41 s (bands at 250 k-points) on 16 vCPUs (AMD EPYC), summing to 3.1 min.", "BoltzTraP2, band interpolation and Boltzmann transport (40 atoms, 6 bands, 578 irreducible k-points): 20 s on 4 vCPUs (Intel Xeon).", "Together these used 50 vCPU-minutes."]}}